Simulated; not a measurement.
{"property": "core-level binding energies and their shifts (XPS)", "surface": "hydroxylated α-Al₂O₃(0001), with 15.3 bridging OH per nm²", "species": "What this step leaves on the surface.", "step": "Later ligand exchange, on hydroxylated α-Al₂O₃(0001), with 15.3 bridging OH per nm²: first TiCl₄ binds at O–H and loses Cl as HCl; then the grafted group loses Cl as HCl to another O–H; and in this step the grafted group loses Cl as HCl to another O–H", "equation": "O–H* + (O)₂TiCl₂* → (O)₃TiCl* + HCl", "notation": "A star marks what is bound to the surface. The atoms before a grafted atom count the surface's hydrogens that its ligands have taken, and it may be bonded to more.", "molecules": ["TiCl₄, titanium tetrachloride", "HCl, hydrogen chloride"], "structure_from": "r²SCAN+rVV10 in our DFT code relaxed it, after a search with a learned potential. In that functional the step's energy is +1.11 eV, where a negative one is downhill. That doesn't show that the step occurs, and the product may have lower forms.", "series": ["Core levels after a step on several surfaces: first TiCl₄ binds at X–H and loses Cl as HCl; then the grafted group loses Cl as HCl to another X–H; and in this step the grafted group loses Cl as HCl to another X–H, changing the surface", "Core levels after a step on hydroxylated α-Al₂O₃(0001), with 15.3 bridging OH per nm²: first MCl₄ binds at O–H and loses Cl as HCl; then the grafted group loses Cl as HCl to another O–H; and in this step the grafted group loses Cl as HCl to another O–H, changing the central atom M", "Core levels after a step on hydroxylated α-Al₂O₃(0001), with 15.3 bridging OH per nm²: first TiL₄ binds at O–H and loses L as HL; then the grafted group loses L as HL to another O–H; and in this step the grafted group loses L as HL to another O–H, changing the ligand L", "Core levels after a step on hydroxylated α-Al₂O₃(0001), with 15.3 bridging OH per nm²: TiCl₄ loses one Cl after another, the first as it arrives from the gas, changing the number of ligands already lost"], "slab": "The slab was cut from the bulk crystal, with 4 Al–O₃–Al layers, of which the lowest is held. Each outer Al was replaced by three H. Its back is bare and relaxed. Here its cell has 49 Al, 84 O, 18 H, Ti and Cl in all, on 1.37 nm², which makes 0.73 of the added species per nm².", "definition": "A binding energy is the energy that takes one electron out of that atom's core shell, with the other electrons relaxed and the nuclei held, as in the main line of an X-ray photoelectron spectrum (XPS). It counts from the clean face's vacuum level, with the substrate's own lines held where they are on the clean face, as spectra are aligned in practice. A measured spectrum counts from the sample's Fermi level, and so lies several eV lower, so it's the distances between the lines here, the substrate's included, that compare with one. A shift is this line less the other, so that a positive one is a higher binding energy. Its initial-state part is the change in the depth of the shell's Kohn–Sham level without a hole, and its final-state part is the rest, which is negative where the hole is better screened. Satellites, multiplets and vibrations are left out.", "method": "Plane-wave PAW DFT in VASP 6.6.1, in r²SCAN, HSE06 and PBEsol, all on that one structure, with a cutoff of 450 eV, real-space projectors, Gaussian smearing of 0.05 eV, the Γ point, and the Coulomb kernel cut off across the vacuum. The PAW files are Al_GW, O, H, Ti_sv and Cl_GW. Each energy is the difference of two self-consistent total energies, with and without the hole (ΔSCF). The hole is spherical and has no spin, and the rest of the core is frozen. The runs have no spin. The electron leaves the slab. Our own classical correction turns the thin slab, with a hole in every cell, into a thick solid with one hole. It treats the hole as a charge in a layered dielectric (after Komsa and Pasquarello, Phys. Rev. Lett. 110, 095505, 2013), whose permittivity is the slab's own answer to a field in r²SCAN. With a hole the bands' fillings are held, with few or no empty bands, so VASP's warnings of too few bands and of their order are expected. The energy is minimised until a step gains under 3 meV, or for at most 16 steps (twice, if those still gain over 30), in PBEsol from the ground state's orbitals, and then in each other functional from the last one's. That aims at the state which grows out of the ground state, though where the hole pulls an empty level down, electrons can drift into it. Charges are Bader's, from critic2, and count the hole's own. They're only a rough guide to a shift, since a hole makes its atom's basin swell, and the border between two atoms of one element moves easily. So a species' gain of Bader electrons overstates what the hole draws from the slab, most of all where its atom is bonded to the surface. A bond here is a distance within about 0.4 Å of the sum of two covalent radii.", "scale": "The calculation gives only differences, so each functional is made to match one measured line of each element, which no shift depends on: Ti 2p3/2 at 453.8 eV from the Fermi level in titanium (as given by the X-Ray Data Booklet), with HSE06 made to match r²SCAN on TiCl4 gas instead; Cl 2p3/2 at 207.39 eV in HCl gas (as given by Beach, 1985); O 1s at 539.9 eV in H2O gas (as given by Ozaki et al., 2016); Al 2p3/2 at 72.7 eV from the Fermi level in aluminium (as given by Preobrajenski et al., 2021), with HSE06 made to match r²SCAN on AlCl3 gas instead. ", "known_errors": "Our lab check was on OH, water and small molecules on oxides, half of them on TiO₂. r²SCAN missed 14 measured shifts between two lines of one element in one sample by 0.30 eV on average, or 11% of their mean size (HSE06 by 0.31 eV and PBEsol by 0.29 eV), and by 1.1 at most, and had the right sign in 14 of the 14 of 0.2 eV or more. It missed 4 distances between lines of unlike elements by 0.34 eV on average, or 0.16% (HSE06 by 0.26 eV and PBEsol by 0.53 eV), and by 0.5 at most. That met our own marks. It had no case like this one, with such a species on this sort of substrate, so these values' errors may be larger. A transition metal's own line in a compound is less sure: r²SCAN missed 6 measured shifts of Ti, Cr, Fe and Co between gases by 0.45 eV on average, or 18% (HSE06 by 0.30 eV). The scale of Ti and Al is set in a metallic crystal, and carries over to other materials less well. On such scales r²SCAN's binding energies of gases were off from measurements by -0.1 to +0.1 eV for Sn, -1.2 to -0.3 eV for Ti, -1.1 to -0.3 eV for Cr, +0.3 to +0.4 eV for Fe and +0.2 to +0.9 eV for Co (at most 0.3%), and no other element was tested. A distance between such a line and another element's has that error too, and shifts between like compounds should be surer. On the molecules by which we chose the PAW files, r²SCAN's shifts differed on average from those of all-electron PySCF, whose whole core relaxes, by 0.09 eV for Ti (3%; 3 molecules; 0.10 eV in the final-state part alone), 0.09 eV for Cl (3%; 7 molecules; 0.03 eV in the final-state part alone), 0.03 eV for O (2%; 8 molecules; 0.05 eV in the final-state part alone) and 0.15 eV for Al (6%; 6 molecules; 0.09 eV in the final-state part alone). In tests on a few insulators and semiconductors, a line moved by 0.03 eV on average and 0.16 at most with the holes twice as far apart, at the same coverage (21 holes, in PBEsol); by 0.03 eV on average and 0.10 at most with a thicker slab (9 holes, in PBEsol); by 0.01 eV on average and 0.08 at most with a finer k-mesh (15 holes, in PBEsol); by 0.03 eV on average and 0.13 at most with a cutoff of 600 eV and exact projectors (9 holes, in r²SCAN). Between our thin slabs of one compound, the distance of the substrate's own lines from each other varies by up to about 0.4 eV (0.7 in SrTiO₃). No shift of a surface species from a free molecule was checked against measurements, and such a one also has the error of the face's vacuum level. The lines are for this coverage, and include the field of the species in the other cells. In three PBEsol tests outside metals, a quarter of the coverage moved a line by 0.14 to 0.37 eV, or 14 to 27% of the species' change to the vacuum level. A line also depends on its structure: bonds 0.02 Å shorter moved one molecule's Hf 4f by 0.22 eV.", "substrate": {"about": "Its own lines are of a hole on one atom near the clean slab's middle, which is only 4 Å under its outermost atoms, moved by their initial-state shifts to the mean of that element's atoms there.", "binding_energy_eV": {"Al 2p3/2": {"r²SCAN": 77.52, "HSE06": 77.42, "PBEsol": 77.28}, "O 1s": {"r²SCAN": 534.24, "HSE06": 534.16, "PBEsol": 534.34}}, "standard_deviation_of_those_atoms'_levels_in_r²SCAN_eV": {"Al": 0.13, "O": 0.04}, "electronic_permittivity_in_the_slab's_middle_in_r²SCAN": 3.2, "change_of_the_vacuum_level_from_the_clean_face's_in_r²SCAN_eV": 0.86}, "lines": [{"line": "Ti 2p3/2", "atom": "Ti1", "which_is": "Ti in ClTi, bonded to Cl, and to 3 O of the surface", "atoms_like_it_with_itself": 1, "bond_lengths_ang": {"Cl": [2.27], "surface O": [1.78, 1.78, 1.8]}, "height_over_the_clean_face's_outermost_heavy_atom_ang": 0.7, "doubt": "Its energy was slow to settle, probably as electrons drifted into a level that the hole pulls down. So every functional's value may include some or all of that transfer, and a measured line may be split, or lie higher. ", "binding_energy_eV": {"r²SCAN": 461.24, "HSE06": 461.37, "PBEsol": 460.86}, "shifts": [{"from": "free TiCl4's Ti bonded to 4 Cl", "eV": {"r²SCAN": -3.72, "HSE06": -3.59, "PBEsol": -3.69}, "initial-state_part_in_r²SCAN_eV": -3.02, "final-state_part_in_r²SCAN_eV": -0.7}], "in_r²SCAN": {"bader_charge_without_and_with_the_hole_e": [2.18, 1.97], "species'_gain_of_bader_electrons_with_the_hole": 0.95, "correction_for_the_hole's_images_already_included_eV": 2.23}}, {"line": "Cl 2p3/2", "atom": "Cl2", "which_is": "Cl in ClTi, bonded to Ti", "atoms_like_it_with_itself": 1, "bond_lengths_ang": {"Ti": [2.27]}, "height_over_the_clean_face's_outermost_heavy_atom_ang": 3.0, "binding_energy_eV": {"r²SCAN": 202.94, "HSE06": 203.0, "PBEsol": 202.91}, "shifts": [{"from": "free TiCl4's Cl bonded to Ti", "eV": {"r²SCAN": -3.09, "HSE06": -3.07, "PBEsol": -3.12}, "initial-state_part_in_r²SCAN_eV": -2.5, "final-state_part_in_r²SCAN_eV": -0.59}], "in_r²SCAN": {"bader_charge_without_and_with_the_hole_e": [-0.68, 0.08], "species'_gain_of_bader_electrons_with_the_hole": 0.31, "correction_for_the_hole's_images_already_included_eV": 2.52}}, {"line": "O 1s", "atom": "O3", "which_is": "surface O bonded to 2 Al, and to Ti of the species", "atoms_like_it_with_itself": 3, "bond_lengths_ang": {"Al": [1.84, 1.97], "species Ti": [1.78]}, "height_over_the_clean_face's_outermost_heavy_atom_ang": 0.0, "binding_energy_eV": {"r²SCAN": 534.46, "HSE06": 534.43, "PBEsol": 534.55}, "shifts": [{"from": "the substrate's own line", "eV": {"r²SCAN": 0.22, "HSE06": 0.28, "PBEsol": 0.21}, "initial-state_part_in_r²SCAN_eV": 0.57, "final-state_part_in_r²SCAN_eV": -0.35}], "in_r²SCAN": {"bader_charge_without_and_with_the_hole_e": [-1.36, -0.83], "range_of_the_like_atoms'_initial-state_shifts_from_this_one_eV": [0.0, 0.09], "correction_for_the_hole's_images_already_included_eV": 2.21}}], "agreement_of_the_functionals": {"shifts_whose_sign_they_agree_on": 3, "shifts_whose_sign_they_disagree_on": 0, "their_mean_span": "0.08 eV, or 3% of the shifts' mean size"}, "clean_face's_top_atoms'_binding_energies_in_r²SCAN_eV": ["O bonded to H and 2 Al, 0.0 Å deep: 535.89", "O bonded to 4 Al, 2.2 Å deep: 534.48"], "structure": {"about": "In Å, with z along the outward normal. The atoms with lines are numbered, and the rest of the species and the slab's nearest atoms follow.", "cell_ang": [[12.576, 0.0, 0.0], [-6.288, 10.891, 0.0], [0.0, 0.0, 20.0]], "atoms": ["Ti1 0.00 0.00 0.00", "Cl2 -0.19 -0.08 2.26", "O3 1.52 -0.59 -0.70", "O -0.32 1.60 -0.71", "O -1.29 -1.04 -0.70", "Al 2.68 0.52 -1.61", "Al 1.79 -2.10 -1.93", "H 0.89 -2.88 0.15", "O 2.95 -0.93 -2.86", "O 3.14 -2.63 -0.71", "O 0.61 -3.05 -0.75", "O 1.28 0.99 -2.86", "O 2.24 2.01 -0.71", "H 3.86 -1.98 -0.64", "O 0.20 -1.65 -2.86", "O 4.20 0.03 -0.77", "H -2.77 0.72 0.17", "H 4.32 0.24 0.16", "Al -0.93 -2.61 -1.61", "Al -1.83 2.06 -1.64", "O -2.97 0.95 -0.74", "O -1.55 0.61 -2.87", "Al 0.89 2.60 -1.89", "Al -2.72 -0.54 -1.95", "Al -0.02 -0.01 -3.72", "H 2.95 2.66 -0.60"]}, "run_times": ["the ground state of a slab in VASP, in PBEsol and then r²SCAN and then HSE06, with its answer to a field (153 atoms): 1,349 s on 16 vCPUs (Intel Xeon).", "a core hole of a slab in VASP, in PBEsol and then r²SCAN and then HSE06, 3 runs (153 atoms): 1,001 to 1,326 s each on 16 vCPUs (AMD EPYC, Intel Xeon)."]}